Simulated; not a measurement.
{"formula": "ZnSiAs2", "space_group": "I-42d", "property": "relaxed structure and ground state", "method": {"name": "BLYP", "program": "dft", "in_general": "The crystal is relaxed with density functional theory in a plane-wave PAW code, using BLYP, a GGA functional, with spin. DFT starts from a learned potential's guess (PET-MAD or PET-OMat) where that lies near the starting structure, and from the starting structure too where the guess goes far. A few collinear magnetic orders are tried wherever a moment survives, and the relaxation keeps the starting symmetry unless such an order lowers it. All this is at 0 K, for perfectly ordered crystals, without zero-point energy, spin–orbit coupling, a Hubbard U or long-range dispersion forces."}, "values": {"volume_Å3_per_atom": 23.44, "density_g_per_cm3": 4.31, "formation_energy_eV_per_atom": -0.204, "band_gap_eV": 0.39, "least_direct_gap_eV": 0.39, "magnetic_order": "none"}, "structure": {"cell": {"a": 5.772, "c": 11.256}, "sites": [["Zn", "4a", 0, 0, 0], ["Si", "4b", 0, 0, 0.5], ["As", "8d", 0.2639, 0.25, 0.125]], "relaxed_in": "BLYP", "starting_structure": "a calculated one from the Materials Project", "before_relaxation": {"space_group": "I-42d", "cell": {"a": 5.607, "c": 10.939}, "sites": [["Zn", "4a", 0, 0, 0], ["Si", "4b", 0, 0, 0.5], ["As", "8d", 0.2628, 0.25, 0.125]]}}, "notes_on_the_results": {"notes": ["Relaxed ZnSiAs₂: space group I-42d, 8 atoms in the primitive cell, 23.44 Å³ per atom, 4.31 g/cm³", "Neighbours: Zn has 4 As at 2.53 Å [ZnAs₄ tetrahedron]. Si has 4 As at 2.43 Å [SiAs₄ tetrahedron]. As has 2 Si at 2.43 Å and 2 Zn at 2.53 Å.", "Formation energy: −0.204 eV per atom, from hcp Zn (space group P6_3/mmc), Si (space group Fd-3m) and grey As (space group R-3m).", "Magnetism: no moments survive from a start with parallel spins.", "Band gap (BLYP): 0.39 eV, direct, at Γ."]}, "run_times": {"this_calculation": ["BLYP single point, 5 runs (8 atoms): from 2 s (75 k-points, light settings) to 10 s (75 k-points, spin-polarised) on 4 vCPUs, summing to 32 s.", "BLYP relaxation, 2 runs (8 atoms): 20 s (75 k-points, 5 steps) and 22 s (5×5×5 k-mesh, 3 steps) on 4 vCPUs.", "BLYP single point with band energies, 3 runs (8 atoms, 147 k-points): from 4 s (bands at 3 k-points) to 21 s (bands at 70 k-points) on 4 vCPUs, summing to 33 s.", "Together these used 7.1 vCPU-minutes."]}}